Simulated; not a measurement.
{"formula": "Cu6GaSi", "space_group": "P-6m2", "property": "plasma frequency and Fermi velocity", "method": {"name": "r²SCAN", "program": "The DFT code and BoltzTraP2 26.3.1", "known_error": "In our tests on 28 metals, its plasma frequencies missed the measured ones by 13% in the median and were mostly too high, most of all in the magnets Fe and FeSn, at 1.7 and 2.6 times the measured."}, "notes": ["BoltzTraP2 interpolated the bands from 444 irreducible k-points. The sums over the Fermi surface are at 300 K, without spin–orbit coupling. The plasma frequency is Drude's, unscreened. All electrons are taken to have one mean free path λ, which isn't calculated. Correlations that make electrons heavier are left out."], "values": {"plasma_frequency_eV": 7.36, "rms_fermi_velocity_1e5_m_per_s": 9.28, "resistivity_times_mean_free_path_1e-16_ohm_m2": 8.69, "lowest_plasma_frequency_eV": 7.01, "highest_plasma_frequency_eV": 8.02, "resistivity_times_mean_free_path_along_best_axis_1e-16_ohm_m2": 7.57, "resistivity_times_mean_free_path_along_worst_axis_1e-16_ohm_m2": 9.39}, "structure": {"cell": {"a": 5.156, "c": 4.13}, "sites": [["Cu", "3j", 0.4984, 0.5016, 0], ["Cu", "3k", 0.8318, 0.1682, 0.5], ["Ga", "1a", 0, 0, 0], ["Si", "1d", "1/3", "2/3", 0.5]], "relaxed_in": "r²SCAN", "starting_structure": "a calculated one from the Alexandria database"}, "ground_state": {"method": "r²SCAN", "program": "dft", "energy_above_hull_meV_per_atom": 18, "magnetic_order": "none"}, "notes_on_the_results": {"notes": ["The plasma frequency is 7.01 eV in the ab plane and 8.02 along c, with a root mean square of 7.36. On their own k-mesh, these sums have 0.29 states per eV and atom at the Fermi level.", "The resistivity times λ is 9.39 × 10⁻¹⁶ Ω m² in the ab plane and 7.57 along c, with a harmonic mean of 8.69."]}, "run_times": {"this_property": ["r²SCAN single point with band energies, 2 runs (8 atoms, 640 k-points): 24 s (bands at 72 k-points) and 33 s (bands at 189 k-points) on 4 vCPUs (AMD EPYC).", "r²SCAN single point with band energies, 3 runs (8 atoms, 640 k-points): from 16 s (bands at 320 k-points) to 18 s (bands at 444 k-points) on 16 vCPUs (AMD EPYC), summing to 51 s.", "BoltzTraP2, band interpolation and Boltzmann transport, 3 runs (8 atoms, 5 bands): from 9 s (189 irreducible k-points) to 10 s (72 irreducible k-points) on 4 vCPUs (AMD EPYC), summing to 28 s.", "Together these used 19 vCPU-minutes."]}}